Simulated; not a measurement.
{"material": "Au(111) on In₂O₃(01−12) (corundum structure)", "family": "metal films on oxides and halides", "design": {"metal": "Au(111)", "substrate": "rh-In2O3(01-12)"}, "interface": "Au(111) on In₂O₃(01−12) (corundum structure)", "metal_structure": "fcc", "model": "A clean film on a clean face, at 0 K. It is strained to a common cell with at least six of its atoms to a layer, and never to a smaller one or a multiple of that, even where the two lattices match, so it usually meets the face at many different sites. The work of adhesion is the work to part them, or twice the metal's surface energy if that is less. The contact angle follows from it by the Young–Dupré equation.", "method": "r²SCAN+rVV10 with PAW at 450 eV, in the DFT code. The learned potential PET-MAD searched for the face's reconstruction and the film's placing, and DFT relaxed the lowest that it found, with the ceramic's lower half held and the film's outer layers rigid. There is no dipole correction. Each material's crystal and surface energy, and an insulator's band edges, were calculated once beforehand, and aren't among this design's timed runs.", "check_against_measurements": {"summary": "The work of adhesion was compared with published wetting, mostly read at second hand (Harding 1970, Ogino 1973, Li 1992, Gladkikh 2015, and others). Nearly all is of liquid drops, whose works were divided by 0.78, the median ratio of the liquids' measured tensions to the calculated surface energies. On 46 pairs, changes were 0.73 J/m² off, against 0.84 for predicting none, but changes of substrate alone were no better than predicting none, and Fe, Co and Ni on silica came out about 1 J/m² too low. So the least change is supported only for a change of metal. A single contact angle, fitted to all pairs, does better, at 0.60. Pairs that reacted in the laboratory were left out, though some are allowed here, such as Ti on MgO. The angle was not scored, and the height and the barrier are unchecked. Three pairs that were found later, on Y₂O₃ and BaTiO₃, were missed by 0.4 to 0.6 J/m², and leave those figures nearly as they are. Only 16 of the listed crystals were compared, so the rest are unchecked, as are films of Sb, Bi and compounds.", "properties": {"work of adhesion": {"bar": "missed, with an error in a change of 0.73 J/m² where at most 0.45 was allowed, and 73% of signs right where 80% were needed", "least_change_taken_as_resolved": "0.8 J/m²"}}, "failed": {"a work of adhesion's change between two substrates": "an error in a change of 0.68 J/m², against a bar of 0.45 and 0.60 for predicting no change"}}, "warnings": ["A barrier below about 1 eV may be no barrier at all, since r²SCAN's Fermi level stops near its own conduction edge, which lies up to 0.8 eV below HSE06's."], "work_of_adhesion_J_per_m2": 1.27, "work_to_part_J_per_m2": 1.27, "work_to_part_before_sides_relax_J_per_m2": 1.44, "work_to_part_by_PET_MAD_J_per_m2": 0.73, "given_back_as_sides_relax_J_per_m2": {"film": 0.03, "ceramic": 0.14}, "contact_angle_degrees": 88, "metal_surface_energy_J_per_m2": 1.22, "ceramic_surface_energy_mean_of_both_faces_J_per_m2": 1.52, "first_layer_above_highest_ceramic_atom_angstrom": 2.27, "first_layer_to_nearest_ceramic_atom": {"Au–O": {"least_angstrom": 2.31, "mean_angstrom": 2.91, "film_atoms": 13, "film_atoms_near_the_least": 6, "near_means_within_angstrom": 0.35}, "Au–In": {"least_angstrom": 2.75, "mean_angstrom": 3.05, "film_atoms": 13, "film_atoms_near_the_least": 7, "near_means_within_angstrom": 0.35}}, "in_the_top_angstrom_of_a_cell_of_the_bare_face": "2 O and 2 In", "area_angstrom2": 95.3, "film_principal_strains": [0.0462, -0.0375], "angle_as_laid_between_film_shortest_in_plane_bond_and_face_shortest_repeat_degrees": 8.5, "k_mesh": [3, 2, 1], "electron_barrier_with_HSE06_edges_eV": 0.38, "ceramic_HSE06_gap_on_its_mesh_eV": 2.8, "barrier_range_over_the_middle_atoms_eV": 0.15, "barrier_definition": "The bulk's HSE06 conduction edge, lined up on the electrostatic potential at the slab's middle atoms, less the slab's r²SCAN+rVV10 Fermi level. The range is the span of those atoms' line-ups. That span is between single sites of a thin, relaxed slab, and isn't the mean's error. In 173 test designs the innermost atoms alone moved the mean by at most about 0.25 eV.", "bulk_HSE06_and_r2SCAN_edges_seconds_on_16_CPUs": 55, "structure_relaxed_by_PET_MAD": {"cell_angstrom": [[5.497, 5.778, 0.0], [-10.995, 5.778, 0.0], [0.0, 0.0, 30.78]], "elements": ["O", "O", "O", "O", "O", "O", "In", "In", "In", "In", "In", "In", "O", "O", "O", "O", "O", "O", "In", "In", "In", "In", "In", "In", "O", "O", "O", "O", "O", "O", "O", "O", "O", "O", "O", "O", "In", "In", "In", "In", "In", "In", "O", "O", "O", "O", "O", "O", "In", "In", "In", "In", "In", "In", "O", "O", "O", "O", "O", "O", "O", "O", "O", "O", "O", "O", "In", "In", "In", "In", "In", "In", "O", "O", "O", "O", "O", "O", "In", "In", "In", "In", "In", "In", "O", "O", "O", "O", "O", "O", "Au", "Au", "Au", "Au", "Au", "Au", "Au", "Au", "Au", "Au", "Au", "Au", "Au", "Au", "Au", "Au", "Au", "Au", "Au", "Au", "Au", "Au", "Au", "Au", "Au", "Au", "Au", "Au", "Au", "Au", "Au", "Au", "Au", "Au", "Au", "Au", "Au", "Au", "Au", "Au", "Au", "Au", "Au", "Au", "Au", "Au", "Au", "Au", "Au", "Au", "Au", "Au"], "positions_angstrom": [[-3.57, 10.492, 5.5], [1.928, 4.714, 5.5], [-3.57, 4.714, 5.5], [-4.679, 7.603, 5.5], [0.818, 1.825, 5.5], [0.818, 7.603, 5.5], [-2.872, 6.669, 5.866], [-8.369, 6.669, 5.866], [2.625, 6.669, 5.866], [-5.377, 9.558, 5.866], [0.12, 3.78, 5.866], [-5.377, 3.78, 5.866], [-6.613, 5.388, 6.536], [4.381, 5.388, 6.536], [-1.116, 5.388, 6.536], [-1.636, 8.277, 6.536], [-7.133, 8.277, 6.536], [-1.636, 2.499, 6.536], [-2.733, 9.87, 7.462], [2.764, 4.092, 7.462], [-2.733, 4.092, 7.462], [-5.516, 6.981, 7.462], [-0.019, 1.202, 7.462], [-0.019, 6.981, 7.462], [-3.573, 6.176, 7.88], [-9.07, 6.176, 7.88], [1.924, 6.176, 7.88], [-4.676, 9.066, 7.88], [0.821, 3.287, 7.88], [-4.676, 3.287, 7.88], [-0.824, 7.212, 9.427], [-6.321, 7.212, 9.427], [-0.824, 1.434, 9.427], [-7.424, 4.324, 9.427], [3.571, 4.324, 9.427], [-1.926, 4.324, 9.427], [-5.497, 9.282, 9.801], [0.0, 3.504, 9.801], [-5.497, 3.504, 9.801], [-2.75, 6.393, 9.801], [-8.248, 6.393, 9.801], [2.747, 6.393, 9.801], [-3.868, 7.982, 10.639], [1.629, 2.204, 10.639], [-3.868, 2.204, 10.639], [-4.378, 10.871, 10.639], [1.12, 5.093, 10.639], [-4.378, 5.093, 10.639], [-5.504, 6.675, 11.474], [0.001, 0.903, 11.479], [-0.003, 6.679, 11.475], [-2.755, 9.567, 11.48], [2.75, 3.791, 11.478], [-2.746, 3.789, 11.476], [-0.824, 8.745, 11.831], [-6.319, 8.739, 11.838], [-0.812, 2.972, 11.836], [-1.935, 5.857, 11.832], [-7.436, 5.851, 11.841], [3.571, 5.858, 11.831], [-3.57, 9.771, 13.444], [1.969, 4.026, 13.446], [-3.563, 4.014, 13.434], [-4.723, 6.878, 13.443], [0.807, 1.124, 13.444], [0.8, 6.91, 13.436], [-2.773, 6.1, 13.772], [-8.268, 6.082, 13.789], [2.748, 6.103, 13.775], [-5.515, 8.972, 13.793], [0.028, 3.232, 13.775], [-5.504, 3.212, 13.773], [-6.664, 4.765, 14.672], [4.379, 4.79, 14.684], [-1.139, 4.796, 14.647], [-1.631, 7.667, 14.659], [-7.148, 7.658, 14.699], [-1.613, 1.907, 14.646], [-2.802, 9.251, 15.479], [2.751, 3.54, 15.528], [-2.765, 3.506, 15.451], [-5.515, 6.362, 15.482], [0.022, 0.658, 15.474], [0.016, 6.4, 15.459], [-9.135, 5.446, 15.829], [1.939, 5.568, 15.8], [-3.605, 5.491, 15.798], [-4.695, 8.338, 15.8], [0.839, 2.683, 15.782], [-4.674, 2.633, 15.794], [-3.832, 10.801, 18.143], [0.376, 13.865, 18.096], [-0.898, 11.162, 18.073], [-5.93, 12.654, 18.16], [-6.985, 10.105, 18.076], [-2.587, 13.364, 18.12], [-8.815, 12.178, 18.042], [-4.695, 15.232, 18.071], [-10.4, 14.565, 18.061], [-11.68, 11.846, 18.114], [-7.519, 14.908, 18.117], [-13.199, 14.242, 18.113], [-8.981, 17.314, 18.078], [-2.538, 11.632, 20.54], [-3.802, 8.995, 20.496], [0.439, 12.114, 20.47], [-4.325, 13.77, 20.506], [-5.561, 11.134, 20.525], [-1.287, 14.286, 20.535], [-7.353, 13.302, 20.543], [-8.6, 10.637, 20.488], [-8.967, 15.602, 20.498], [-10.231, 12.903, 20.482], [-6.026, 15.98, 20.516], [-11.832, 15.186, 20.507], [-13.163, 12.489, 20.518], [-1.203, 12.601, 22.913], [-2.471, 9.935, 22.913], [-3.74, 7.268, 22.913], [-2.894, 14.824, 22.913], [-4.163, 12.157, 22.913], [-5.431, 9.49, 22.913], [-5.854, 14.379, 22.913], [-7.123, 11.712, 22.913], [-7.546, 16.602, 22.913], [-8.814, 13.935, 22.913], [-10.083, 11.268, 22.913], [-10.506, 16.157, 22.913], [-11.774, 13.49, 22.913], [-4.022, 10.527, 25.28], [0.207, 13.639, 25.28], [-1.062, 10.972, 25.28], [-5.713, 12.75, 25.28], [-6.982, 10.083, 25.28], [-2.753, 13.194, 25.28], [-8.673, 12.305, 25.28], [-4.444, 15.416, 25.28], [-10.365, 14.528, 25.28], [-11.633, 11.861, 25.28], [-7.405, 14.972, 25.28], [-13.325, 14.083, 25.28], [-9.096, 17.194, 25.28]]}, "structure_relaxed_by_DFT": {"cell_angstrom": [[5.497, 5.778, 0.0], [-10.995, 5.778, 0.0], [0.0, 0.0, 30.78]], "elements": ["O", "O", "O", "O", "O", "O", "In", "In", "In", "In", "In", "In", "O", "O", "O", "O", "O", "O", "In", "In", "In", "In", "In", "In", "O", "O", "O", "O", "O", "O", "O", "O", "O", "O", "O", "O", "In", "In", "In", "In", "In", "In", "O", "O", "O", "O", "O", "O", "In", "In", "In", "In", "In", "In", "O", "O", "O", "O", "O", "O", "O", "O", "O", "O", "O", "O", "In", "In", "In", "In", "In", "In", "O", "O", "O", "O", "O", "O", "In", "In", "In", "In", "In", "In", "O", "O", "O", "O", "O", "O", "Au", "Au", "Au", "Au", "Au", "Au", "Au", "Au", "Au", "Au", "Au", "Au", "Au", "Au", "Au", "Au", "Au", "Au", "Au", "Au", "Au", "Au", "Au", "Au", "Au", "Au", "Au", "Au", "Au", "Au", "Au", "Au", "Au", "Au", "Au", "Au", "Au", "Au", "Au", "Au", "Au", "Au", "Au", "Au", "Au", "Au", "Au", "Au", "Au", "Au", "Au", "Au"], "positions_angstrom": [[-3.57, 10.492, 5.5], [1.928, 4.714, 5.5], [-3.57, 4.714, 5.5], [-4.679, 7.603, 5.5], [0.818, 1.825, 5.5], [0.818, 7.603, 5.5], [-2.872, 6.669, 5.866], [-8.369, 6.669, 5.866], [2.625, 6.669, 5.866], [-5.377, 9.558, 5.866], [0.12, 3.78, 5.866], [-5.377, 3.78, 5.866], [-6.613, 5.388, 6.536], [4.381, 5.388, 6.536], [-1.116, 5.388, 6.536], [-1.636, 8.277, 6.536], [-7.133, 8.277, 6.536], [-1.636, 2.499, 6.536], [-2.733, 9.87, 7.462], [2.764, 4.092, 7.462], [-2.733, 4.092, 7.462], [-5.516, 6.981, 7.462], [-0.019, 1.202, 7.462], [-0.019, 6.981, 7.462], [-3.573, 6.176, 7.88], [-9.07, 6.176, 7.88], [1.924, 6.176, 7.88], [-4.676, 9.066, 7.88], [0.821, 3.287, 7.88], [-4.676, 3.287, 7.88], [-0.824, 7.212, 9.427], [-6.321, 7.212, 9.427], [-0.824, 1.434, 9.427], [-7.424, 4.324, 9.427], [3.571, 4.324, 9.427], [-1.926, 4.324, 9.427], [-5.497, 9.282, 9.801], [0.0, 3.504, 9.801], [-5.497, 3.504, 9.801], [-2.75, 6.393, 9.801], [-8.248, 6.393, 9.801], [2.747, 6.393, 9.801], [-3.868, 7.982, 10.639], [1.629, 2.204, 10.639], [-3.868, 2.204, 10.639], [-4.378, 10.871, 10.639], [1.12, 5.093, 10.639], [-4.378, 5.093, 10.639], [-5.503, 6.679, 11.479], [0.004, 0.907, 11.485], [-0.001, 6.682, 11.48], [-2.752, 9.571, 11.483], [2.752, 3.794, 11.483], [-2.743, 3.791, 11.48], [-0.82, 8.752, 11.828], [-6.315, 8.748, 11.834], [-0.808, 2.979, 11.835], [-1.932, 5.865, 11.827], [-7.434, 5.859, 11.838], [3.573, 5.867, 11.826], [-3.557, 9.775, 13.437], [1.975, 4.031, 13.44], [-3.554, 4.02, 13.426], [-4.708, 6.887, 13.432], [0.814, 1.131, 13.438], [0.81, 6.916, 13.427], [-2.76, 6.11, 13.777], [-8.258, 6.09, 13.796], [2.758, 6.112, 13.778], [-5.5, 8.978, 13.791], [0.037, 3.234, 13.782], [-5.494, 3.219, 13.775], [-6.644, 4.78, 14.668], [4.395, 4.804, 14.672], [-1.123, 4.809, 14.646], [-1.619, 7.682, 14.658], [-7.132, 7.673, 14.687], [-1.605, 1.92, 14.648], [-2.785, 9.272, 15.482], [2.766, 3.551, 15.521], [-2.755, 3.523, 15.451], [-5.498, 6.38, 15.476], [0.033, 0.665, 15.477], [0.03, 6.415, 15.459], [-9.114, 5.473, 15.804], [1.951, 5.581, 15.783], [-3.594, 5.508, 15.778], [-4.674, 8.361, 15.784], [0.856, 2.69, 15.779], [-4.656, 2.646, 15.777], [-3.833, 10.791, 18.137], [0.388, 13.844, 18.078], [-0.892, 11.149, 18.044], [-5.881, 12.693, 18.154], [-6.933, 10.131, 18.024], [-2.551, 13.368, 18.08], [-8.752, 12.231, 18.006], [-4.609, 15.278, 18.061], [-10.333, 14.594, 18.046], [-11.638, 11.862, 18.116], [-7.439, 14.966, 18.106], [-13.15, 14.266, 18.102], [-8.943, 17.345, 18.063], [-2.513, 11.632, 20.47], [-3.79, 8.984, 20.437], [0.44, 12.102, 20.415], [-4.309, 13.75, 20.436], [-5.56, 11.119, 20.468], [-1.276, 14.284, 20.462], [-7.341, 13.307, 20.478], [-8.581, 10.626, 20.4], [-8.958, 15.599, 20.429], [-10.21, 12.899, 20.423], [-6.005, 15.983, 20.475], [-11.817, 15.186, 20.458], [-13.152, 12.494, 20.462], [-1.236, 12.581, 22.768], [-2.505, 9.914, 22.768], [-3.774, 7.247, 22.768], [-2.928, 14.804, 22.768], [-4.196, 12.137, 22.768], [-5.465, 9.47, 22.768], [-5.888, 14.359, 22.768], [-7.157, 11.692, 22.768], [-7.58, 16.582, 22.768], [-8.848, 13.915, 22.768], [-10.117, 11.248, 22.768], [-10.54, 16.137, 22.768], [-11.808, 13.47, 22.768], [-4.056, 10.507, 25.135], [0.173, 13.618, 25.135], [-1.096, 10.951, 25.135], [-5.747, 12.729, 25.135], [-7.016, 10.062, 25.135], [-2.787, 13.174, 25.135], [-8.707, 12.285, 25.135], [-4.478, 15.396, 25.135], [-10.399, 14.507, 25.135], [-11.667, 11.84, 25.135], [-7.438, 14.952, 25.135], [-13.359, 14.063, 25.135], [-9.13, 17.174, 25.135]]}, "run_times": ["search of a film's placings with PET-MAD (142 atoms): 62 s on 16 vCPUs (AMD EPYC).", "r²SCAN+rVV10 relaxation of a slab, 5 runs (52 to 142 atoms): 42 to 264 s each on 16 vCPUs (AMD EPYC).", "r²SCAN+rVV10 levels of a slab (142 atoms): 81 s on 16 vCPUs (AMD EPYC)."]}